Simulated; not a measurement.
{"formula": "ScTiCu4ZnGa", "space_group": "P4/mmm", "property": "relaxed structure and formation energy", "method": {"name": "r²SCAN", "program": "dft", "known_error": "On alloys and other crystals with few anions or none in our tests, it missed measured formation enthalpies by 0.05 eV per atom and volumes by 1.5% on average. Its competing phases and elements may have used any of our builds. Put on one zero, their energies agreed within 0.13 meV per atom in nine of ten, but about one magnetic run in fifty ended in another state."}, "notes": ["A learned potential took the relaxation's first steps, and DFT finished it. No distortion of lower symmetry was looked for, except any that an order of spins or orbitals brings, so the crystal may be unstable against one.", "The hull is built from a list of measured and predicted phases of these elements, in the same method. Most of those were relaxed by a learned potential and then loosely by DFT, which in a few left the potential's cell as it was.", "In our tests the cohesive energies of 22 transition metals missed by 0.4 eV per atom on average, and a compound carries its elements' errors in proportion.", "The states at the Fermi level are averaged over about 0.1 eV.", "Our list of phases has no other structure of this formula, so none was compared."], "structure": {"cell": {"a": 4.241, "c": 6.12}, "sites": [["Sc", "1a", 0, 0, 0], ["Ti", "1d", 0.5, 0.5, 0.5], ["Cu", "4i", 0, 0.5, 0.263], ["Zn", "1c", 0.5, 0.5, 0], ["Ga", "1b", 0, 0, 0.5]], "relaxed_in": "r²SCAN", "before_relaxation": {"source": "a calculated one from the Open Quantum Materials Database", "space_group": "P4/mmm", "cell": {"a": 4.295, "c": 6.109}, "sites": [["Sc", "1a", 0, 0, 0], ["Ti", "1d", 0.5, 0.5, 0.5], ["Cu", "4i", 0, 0.5, 0.2626], ["Zn", "1c", 0.5, 0.5, 0], ["Ga", "1b", 0, 0, 0.5]]}}, "values": {"formation_energy_eV_per_atom": -0.288, "energy_above_hull_meV_per_atom": 22, "cohesive_energy_eV_per_atom": 3.86, "band_gap_eV": 0.0, "states_at_fermi_level_per_eV_per_atom": 0.34, "unenhanced_sommerfeld_coefficient_mJ_per_K2_per_mol_of_atoms": 0.81, "density_g_per_cm3": 7.27, "volume_Å3_per_atom": 13.76, "magnetic_order": "none", "dimensions_of_bonding": 3, "is_polar": false, "nearest_neighbours_Å": {"Cu–Ga": 2.57, "Ti–Cu": 2.57, "Cu–Zn": 2.66, "Sc–Cu": 2.66}, "neighbours": {"Sc": "8 Cu at 2.66 Å, 4 Zn at 3.00 Å and 2 Ga at 3.06 Å", "Ti": "8 Cu at 2.57 Å, 4 Ga at 3.00 Å and 2 Zn at 3.06 Å", "Cu": "2 Ti at 2.57 Å, 2 Ga at 2.57 Å, 2 Sc at 2.66 Å, 2 Zn at 2.66 Å and 5 Cu (1 at 2.90 and 4 at 3.00 Å)", "Zn": "8 Cu at 2.66 Å, 4 Sc at 3.00 Å and 2 Ti at 3.06 Å", "Ga": "8 Cu at 2.57 Å, 4 Ti at 3.00 Å and 2 Sc at 3.06 Å"}, "lowest_mixture_of_other_formulas": [{"formula": "ScCu4Zn", "space_group": "F-43m", "share_of_atoms": 0.375, "formation_energy_eV_per_atom": -0.23, "structure_is_from": "OQMD"}, {"formula": "TiCu2Zn", "space_group": "Fm-3m", "share_of_atoms": 0.25, "formation_energy_eV_per_atom": -0.19, "structure_is_from": "the Materials Project"}, {"formula": "ScCuGa", "space_group": "Imm2", "share_of_atoms": 0.188, "formation_energy_eV_per_atom": -0.561, "structure_is_from": "Alexandria"}, {"formula": "TiCuGa", "space_group": "P6_3/mmc", "share_of_atoms": 0.188, "formation_energy_eV_per_atom": -0.379, "structure_is_by_analogy": true}], "energy_above_that_mixture_meV_per_atom": 22}, "notes_on_the_results": {"notes": ["The formation energy is relative to hcp Sc (ferromagnetic in r²SCAN, unlike the real metal; the moments lower that metal by about 40 meV per Sc atom), ω-Ti (lower in r²SCAN than its usual form), fcc Cu, hcp Zn and α-Ga.", "No lower state came from starting with parallel or opposed spins."]}, "run_times": {"relaxation_and_ground_state": ["The learned potential PET-MAD, first guess at the structure, which DFT may not use (8 atoms): 14 s on 4 vCPUs (AMD EPYC).", "r²SCAN single point, 11 runs: from 6 s (8 atoms, 288 k-points, light settings) to 22 s (16 atoms, 144 k-points, spin-polarised, light settings) on 4 vCPUs, summing to 2.4 min.", "r²SCAN single point, 2 runs (16 atoms, spin-polarised, light settings): 9 s (144 k-points) and 12 s (150 k-points) on 16 vCPUs (AMD EPYC).", "r²SCAN relaxation (8 atoms, 360 k-points, 5 steps): 15 s on 4 vCPUs (AMD EPYC).", "r²SCAN single point with band energies (8 atoms, 392 k-points, bands at 193 k-points): 16 s on 4 vCPUs (AMD EPYC).", "Together these used 18 vCPU-minutes."]}}